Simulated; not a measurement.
{"formula": "BaPt2S3", "space_group": "P4_12_12", "property": "point defect", "of": {"defect": "Cl on S's site", "site": ["S", "8b", 0.165, 0.256, 0.7461]}, "method": {"name": "DD-RSH-CAM supercell at one k-point, with the atoms held where r²SCAN left them after a search in PBEsol, and corrected for its size", "program": "VASP 6.6.1, with our DFT code for the band gap and the permittivities, and pydefect 0.10.1 for the correction", "known_error": "Seventeen donors' levels were 0.19 eV from measured ones on average, but the six deeper than 0.1 eV were 0.4 off and the worst 1.7."}, "notes": ["Charges from +1 to −1 were calculated, in a supercell of 48 atoms whose images lie 9.6 Å apart. There, at one mean-value k-point, away from Γ, VASP relaxed twelve defect structures with PBEsol, and then, with r²SCAN, the best at each charge that the defect held. A relaxation stops, often at its first step in the second functional, once it is predicted to gain under 4 meV more in the first or 8 meV in the second, and that gain is counted. One that runs out of steps may have up to 50 meV left. The size correction (after Kumagai and Oba) uses a static permittivity of 13.5 to 17.0 by axis. Of two sites it is on the one that is lowest at a charge of +1, by 1.52 eV in PBEsol. Its other charges were started only there, and on another site its levels may differ.", "Only the nearest neighbours are listed, so longer bonds may be left out.", "The remaining notes are on the crystal's structure and ground state.", "The gap in r²SCAN is typically 20 to 30% too narrow, by our tests."], "caution": "Some of these results are doubtful; see the notes after them.", "values": {"host_band_gap_eV": 2.49, "stable_charges": [1, 0, -1], "transition_levels": [{"charges": "+1/0", "above_valence_band_eV": 1.82, "below_conduction_band_eV": 0.67}, {"charges": "0/-1", "above_valence_band_eV": 2.16, "below_conduction_band_eV": 0.33}]}, "structure": {"cell": {"a": 6.815, "c": 12.387}, "sites": [["Ba", "4a", 0.1768, 0.1768, 0], ["Pt", "8b", 0.0062, 0.25, 0.3749], ["S", "4a", 0.7444, 0.7444, 0], ["S", "8b", 0.165, 0.256, 0.7461]], "relaxed_in": "r²SCAN", "starting_structure": "a measured one from the Crystallography Open Database"}, "ground_state": {"method": "r²SCAN", "program": "our DFT code", "energy_above_hull_meV_per_atom": 0, "magnetic_order": "none"}, "notes_on_the_results": {"notes": ["VASP then ran DD-RSH-CAM on four of the defect's structures and on the perfect cell, with the atoms held. Those are the states that were stable in r²SCAN or might become so, and the hybrid hasn't tested any other charge. The valence-band top is the perfect cell's highest level, moved by r²SCAN's step from its k-point to the true top, and the gap of 2.5 eV is DD-RSH-CAM's by our DFT code. These values leave out spin–orbit coupling, which narrows the ground state's gap by 0.02 eV. DD-RSH-CAM's share of exact exchange falls from 100% at short range to 13% at long range, which is the inverse of the crystal's electronic permittivity, and is half way between at 0.4 Å. Where a band edge is made of d levels whose shell isn't full, DD-RSH-CAM's gap can be far too wide: by 1 to 3 eV in the monoxides from MnO to NiO (Liu et al., 2020, J. Phys.: Condens. Matter 32, 015502). In our tests it is 0.7 eV too wide in TiO₂, whose shell is empty, and in LiCoO₂, whose cobalt has no moment, it is 6.5 eV where HSE06 gives 4.2.", "As the Fermi level rises through the gap, the defect's charge goes from +1 to 0, then −1. (+1/0) lies 1.82 eV above the valence-band top and 0.67 eV below the conduction-band bottom. (0/−1) lies 2.16 eV above the valence-band top and 0.33 eV below the conduction-band bottom.", "Counting from the valence-band top, the study from r²SCAN's energies, in HSE06's gap of 2.1 eV, has (+1/0) at 1.50 eV; (0/−1) at 1.59 eV. That puts (+1/0) 0.57 eV and (0/−1) 0.48 eV below HSE06's conduction-band bottom. That study's energy at a charge of 0 isn't plain r²SCAN's, whose self-interaction tends to spread a carrier. The trapped electron's energy is taken from its orbital, as calculated in the same structure without that carrier. Not all of that study's levels are settled.", "At a charge of +1, it has 2 Pt at 2.42 Å and 2 Ba at 3.26 to 3.42 Å, where S had 2 Pt at 2.34 Å and 2 Ba at 3.19 to 3.36 Å. At a charge of 0, with one unpaired electron and 61% of the atoms' spin on one Pt, it has 2 Pt at 2.43 to 2.75 Å and 2 Ba at 3.12 to 3.32 Å, where S had 2 Pt at 2.34 Å and 2 Ba at 3.19 to 3.36 Å, and lies 0.3 Å off the site. At a charge of −1, it has 1 Pt at 2.51 Å and 2 Ba at 3.07 to 3.13 Å, where S had 2 Pt at 2.34 Å and 1 Ba at 3.19 Å (of which 1 Pt is now 3.16 Å away), and lies 0.6 Å off the site.", "With self-interaction taken out, the study in r²SCAN traps an electron 0.57 eV from the conduction-band bottom, at a charge of 0. Methods can differ by half an eV or more on such a carrier, even on one structure.", "Another form of this crystal is 4 meV per atom lower, so this one may be unstable to a distortion that this supercell can't hold."]}, "run_times": {"this_property": ["Our DFT code, r²SCAN DFPT permittivity and Born charges with their ground state (24 atoms, 36 k-points, further k-points of its own for the field's response): 2.9 min on 16 vCPUs (Intel Xeon).", "Our DFT code, RPA@r²SCAN dielectric matrix at one q-point with its ground state (24 atoms, 2 k-points, 2,400 empty bands, 100 eV screening cutoff): 2.2 min on 16 vCPUs (AMD EPYC).", "Our DFT code, DD-RSH-CAM single point (24 atoms, 32 k-points): 2.4 min on 32 vCPUs (AMD EPYC).", "Our DFT code, DD-RSH-CAM's screened stand-in single point with band energies (24 atoms, 32 k-points, bands at 3 k-points): 3.5 min on 32 vCPUs (AMD EPYC).", "Our DFT code, r²SCAN single point (24 atoms, 16 k-points): 16 s on 4 vCPUs (AMD EPYC).", "Our DFT code, HSE06 single point with band energies (24 atoms, 32 k-points, bands at 3 k-points): 3.0 min on 32 vCPUs (AMD EPYC).", "Our DFT code, r²SCAN single point with band energies (24 atoms, 75 k-points, bands at 4 k-points): 16 s on 16 vCPUs (AMD EPYC).", "Our DFT code, r²SCAN DFPT Γ-point phonons, permittivity and Born charges with their ground state (24 atoms, 36 k-points, further k-points of its own for the field's response): 3.7 min on 16 vCPUs (AMD EPYC).", "pydefect, finite-size charge corrections, 16 runs: 2 to 4 s each on 4 vCPUs (AMD EPYC), summing to 47 s.", "Its runs, timed or not, include those on the perfect crystal, and the semilocal search for the defect's structures."]}}